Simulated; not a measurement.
{"formula": "Na2PtBr6", "space_group": "R-3", "property": "orbital make-up of the electronic states", "method": {"name": "r²SCAN+rVV10, with Löwdin's projections of the states", "program": "our DFT code", "known_error": "In our tests on 61 crystals, our DFT code and VASP agreed within 0.05 eV on a centre and 1 point on a share nine times in ten, but another choice of orbitals often changes a share by 10 to 60% of itself, and typically moves a centre by 0.1 eV, or by 0.3 for an early metal's d and 0.7 for a metal's p."}, "notes": ["Our DFT code projects the states on free atoms' orbitals, made orthogonal by Löwdin's method, and our own script averages over energy, so counts and shares are approximate.", "A shell's centre is the mean energy of the middle 80% of its filled states, over all its element's atoms, and its marks are the means around their 10% and 90% points. Its count includes its share of the bonds, so a formally empty shell has one too.", "Energies are from the valence-band top, and states are counted down to −12 eV, or −17 for Br 4p. A shell may have gaps between its marks, so its centre is a mean and needn't be a level. Weight in a distant band can pull a mark far out, and the centre too.", "The shares of the highest filled and the lowest empty state are means over any states that are degenerate with them. Those within 0.3 eV can differ, since a flatter band nearby can outweigh that state.", "The rest of the states lies in shells that aren't named, such as most elements' outer s, or in no orbital, as between the atoms. Most metals' empty p shells aren't projected on, so their neighbours' counts and shares take in part of that weight.", "These states are calculated without spin–orbit coupling, which would split Br 4p and Pt 5d.", "The remaining notes are on the crystal's structure and ground state.", "In our tests on compounds of Rh, Ir, Pd, Pt or Au with oxygen or a halogen, the gap in r²SCAN+rVV10 was typically 30 to 50% narrower than HSE06's, which may itself be too wide."], "structure": {"cell": {"a": 7.016, "c": 17.403}, "sites": [["Na", "6c", 0, 0, 0.3078], ["Pt", "3a", 0, 0, 0], ["Br", "18f", 0.0451, 0.3084, 0.0834]], "relaxed_in": "r²SCAN+rVV10", "starting_structure": "a calculated one, made by putting other elements into a structure from the Materials Project or the Crystallography Open Database and relaxing it with the learned potential PET-OMat"}, "values": {"filled_shells": {"Pt 5d": {"electrons_per_atom": 8.3, "centre_eV": -3.18, "lower_mark_eV": -4.4, "upper_mark_eV": -0.4}, "Br 4p": {"electrons_per_atom": 5.4, "centre_eV": -1.51, "lower_mark_eV": -4.1, "upper_mark_eV": -0.2}}, "shares_within_0.3_eV_of_the_valence_band_top_percent": {"Br 4p": 86, "Pt 5d": 13, "the rest": 1}, "shares_within_0.3_eV_of_the_conduction_band_bottom_percent": {"Br 4p": 60, "Pt 5d": 36, "the rest": 5}, "shares_of_the_highest_filled_state_percent": {"Br 4p": 74, "Pt 5d": 25, "the rest": 1}, "shares_of_the_lowest_empty_state_percent": {"Br 4p": 58, "Pt 5d": 37, "the rest": 5}}, "ground_state": {"method": "r²SCAN+rVV10", "program": "our DFT code", "energy_above_hull_meV_per_atom": 6, "magnetic_order": "none"}, "notes_on_the_results": {"notes": ["The remaining notes are on the crystal's structure and ground state.", "The crystal lies 6 meV per atom above another structure of this formula, one built by analogy with a form of Na₂PtCl₆, in space group P2_1/c."]}, "run_times": {"this_property": ["Our DFT code, r²SCAN+rVV10 single point with density of states (9 atoms, 5×5×5 k-mesh, 10×10×10 k-mesh for the density of states): 13 s on 16 vCPUs (AMD EPYC)."]}}